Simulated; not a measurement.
{"what": "Modifying a surface, as before an etch: added I, on bare RuAl(110)", "coverage": "4 I atoms in the cell, which is 4.0 per nm², or 1/2 for each (1×1) cell of the unreconstructed face", "series": "The coverage changes, through 1, 4, 8 and 12 in the cell.", "method": "Plane-wave PAW DFT in our DFT code, with a smooth cutoff centred on 570 eV, a Γ-centred 3×3 mesh, a dipole correction, and Gaussian smearing of 0.2 eV, extrapolated to zero. Slabs and gases were relaxed in r²SCAN+rVV10. RPBE and rev-vdW-DF2 are single points on the r²SCAN+rVV10 structures and lattice, and of those only rev-vdW-DF2 has dispersion. The cell keeps the untreated lattice, so a modified layer can be strained. Energies have no zero-point, thermal or spin–orbit terms, and none is a barrier. Each slab's energy had a search for lower electronic states, spin-polarised ones included. Each gas is the lowest of a few shapes, in each functional's own lowest spin, which needn't be the measured ground state.", "starting_surface": "Al₃₂Ru₃₂, over 100.2 Å². The slab was cut from the bulk crystal, with 4 atomic layers. The lowest 2 are held at the bulk's places. In r²SCAN+rVV10 this slab is slightly lower with weak magnetic moments, which may be an artefact of the functional.", "search": "Basin hopping with short anneals, on the learned potentials PET-MAD-XS and PET-MAD-S (1.6), which have no spin, tried 8,950 structures, with the added atoms on the surface, in its bonds and beneath it. The lowest structures with other added elements were also tried here, first on a learned potential. The surface's own atoms could move, but none was added or lost. A structure didn't count if a molecule had come off, if two like added atoms had bonded, if one lay among the held atoms, or if it stood over 6 Å above the starting top. DFT calculated 13 of them and relaxed 5, with PET-MAD-S choosing the optimiser's steps. The lowest in this cell needn't be the real surface's form, nor one that it can reach.", "known_errors": "This kind's check against measurements passed for structures, and missed for energies and levels. In r²SCAN+rVV10, 25 bond lengths of adatoms on metals, Si and Ge were off by a mean 1.3% (0.03 Å), and the commonest site was right in all 30 layers, though for I on Ni(100) the lowest structure was a rebuilt one, and not the measured overlayer. It overbound H, O, Cl and I on metals by a mean 12% of the bond to the free atom (0.41 eV in 14 cases, against a mark of 8%), and by 28% in the four with a halogen. On those 14, rev-vdW-DF2 erred by 12% and RPBE by 5%. They take the lowest calculated coverage, which can be below the measured one. In r²SCAN+rVV10, eight changes of a work function, ionisation energy or electron affinity were off by a mean 38% (0.51 eV, against a mark of 25%), and 11 of 12 measured signs were right. The largest error was 87% (2.6 eV), for O on diamond, where the search found a rebuilt layer that the real surface needn't have. Against nine measured enthalpies of reactions among main-group gases, the bare electronic energies were off by a mean 2% (0.16 eV) in r²SCAN+rVV10, 8% in RPBE, 5% in rev-vdW-DF2 and 2% in HSE06. Against four of tungsten's fluorides, which also lack spin–orbit coupling, r²SCAN+rVV10 overbound by a mean 7% (0.9 eV). Removal energies haven't been checked against measurements, and aren't etch rates. They can jump by several eV between coverages, with how well the hole heals. Of about 1,600 whose remaining atoms another calculation also reached, a fifth were over 10% lower with the rest in its lowest known form. RPBE's removal energies can be far below the others'. In one test each on Si, TiN and HfO₂, relaxing the slabs in RPBE at its own volume raised them by 1, 5 and 19% (up to 0.65 eV), which closed under a fifth of that difference. A second search, twice as hard and from another seed, ended over 0.05 eV a cell above or below the first in 3 of 78 plain overlayers, and in 33 of 76 rebuilt layers. Those 33 differed by a median 3% of the mean reaction energy (0.04 eV), and four by over 10%. On the same structures and one k-point, VASP differed from our DFT code by a mean 0.7% in both 173 reaction energies (0.01 eV) and 100 removal energies (0.03 eV).", "doubts": ["Some of these results are doubtful; see the notes after them."], "lowest_structure_in_r²SCAN+rVV10": "The added atoms lie on the surface, and break none of its back bonds.", "reaction_energies_eV (negative is downhill)": [{"reaction": "1/2 I₂(g) → I(surface)", "mean_from_the_starting_surface": {"r²SCAN+rVV10": -2.37, "RPBE": -1.63, "rev-vdW-DF2": -2.16}, "methods_on_its_sign": "they agree", "mean_from_1_to_4_in_the_cell": {"r²SCAN+rVV10": -2.39, "RPBE": -1.62, "rev-vdW-DF2": -2.16}}, {"reaction": "I(g) → I(surface)", "mean_from_the_starting_surface": {"r²SCAN+rVV10": -3.42, "RPBE": -2.62, "rev-vdW-DF2": -3.27}, "methods_on_its_sign": "they agree"}, {"reaction": "HI(g) → I(surface) + 1/2 H₂(g)", "mean_from_the_starting_surface": {"r²SCAN+rVV10": -2.32, "RPBE": -1.59, "rev-vdW-DF2": -2.15}, "methods_on_its_sign": "they agree"}], "taking_off_an_atom": {"about": "The energy to take one atom of the surface into the gas, alone or with ligands from within 5 Å. PET-MAD-S ranked up to 12 unlike atoms that have enough within that reach, mostly with only their own and the nearest others, and DFT relaxed what the easiest of those left behind. That had no further search, so each value is an upper bound on its reaction's energy in this cell. A lone atom was taken from a modified site. Bonds and moves are net changes, since a like atom can drop into the hole. Only these products were tried.", "from_this_surface": [{"leaves_as": "Ru(g)", "its_unpaired_electrons_in_r²SCAN+rVV10": 4, "energy_eV": {"r²SCAN+rVV10": 7.47, "RPBE": 6.76, "rev-vdW-DF2": 7.84}, "methods_on_the_sign": "they agree", "bonds_cut": {"Al–Ru": 6, "Ru–I": 1}, "atoms_tried": 1, "largest_move_of_the_rest_Å": 0.23, "doubts": ["Some of these results are doubtful; see the notes after them."], "notes_on_the_results": {"doubts": ["It's magnetic in r²SCAN+rVV10 (5.2 μB over all atoms) but hardly or not at all in RPBE, so that may be r²SCAN's known excess of magnetism."]}}, {"leaves_as": "AlI₃(g)", "its_unpaired_electrons_in_r²SCAN+rVV10": 0, "energy_eV": {"r²SCAN+rVV10": 7.31, "RPBE": 5.17, "rev-vdW-DF2": 7.07}, "methods_on_the_sign": "they agree", "bonds_cut": {"Al–Ru": 6, "Ru–I": 6}, "its_ligands": "It had none of its 3 ligands, and took 3 from other atoms.", "atoms_tried": 2, "largest_move_of_the_rest_Å": 0.29, "doubts": ["Some of these results are doubtful; see the notes after them."], "notes_on_the_results": {"doubts": ["It's magnetic in r²SCAN+rVV10 (10.5 μB over all atoms) but hardly or not at all in RPBE, so that may be r²SCAN's known excess of magnetism."]}}], "from_the_starting_surface": [{"leaves_as": "Ru(g)", "its_unpaired_electrons_in_r²SCAN+rVV10": 4, "energy_eV": {"r²SCAN+rVV10": 7.37, "RPBE": 6.73, "rev-vdW-DF2": 7.73}, "methods_on_the_sign": "they agree", "bonds_cut": {"Al–Ru": 6}, "atoms_tried": 1, "largest_move_of_the_rest_Å": 0.07, "doubts": ["Some of these results are doubtful; see the notes after them."], "notes_on_the_results": {"doubts": ["It's magnetic in r²SCAN+rVV10 (4.3 μB over all atoms) but hardly or not at all in RPBE, so that may be r²SCAN's known excess of magnetism."]}}]}, "the_modified_layer": {"about": "All in r²SCAN+rVV10, as means over each group. For the surface's own atoms, two numbers are the values before and after the modification. Bonds are judged by distance. A back bond joins two of the starting surface's atoms, other than H and terminal groups, and counts as broken once it's 25% longer or another atom has gone into it. ICOHP (more negative for a stronger covalent bond, and not a bond energy) and the bond order ICOBI come from our DFT code's own, still provisional projection, and compare only between bonds of the same elements. Bader's charges are left out where their basins are in doubt. Löwdin's depend on the projection, and show only trends.", "added_atoms": [{"atoms": "4 I, bonded to 2 Ru", "height_over_those_Å": 2.25, "Bader_charge_e": -0.33, "Löwdin_charge_e": 0.1, "I–Ru": {"length_Å": 2.72, "ICOHP_eV": -1.78, "ICOBI": 0.35}}], "lowest_and_highest_added_atom_over_the_starting_top_Å": [2.31, 2.31], "mean_distance_to_the_nearest_like_added_atom_Å": {"I": 4.73}, "the_surface's_atoms": [{"atoms": "8 Ru, bonded to 1 I of the added atoms", "rise_Å": 0.06, "Bader_charge_e": [-1.83, -1.69], "change_of_Löwdin_charge_e": 0.01, "size_of_the_Hirshfeld_moment_μB": [0.3, 0.38], "back_bonds_an_atom": {"before": 6.0, "kept": 6.0}, "kept_back_bonds": {"to": "Al", "length_Å": [2.577, 2.593], "ICOHP_eV": [-1.94, -1.85], "ICOBI": [0.367, 0.329]}}], "broken_back_bonds_in_the_cell": 0, "the_cell's_net_and_summed_absolute_moments_μB": {"before": [0.01, 6.2], "after": [-0.75, 6.9]}}, "levels_eV": {"work_function_before_and_after": {"r²SCAN+rVV10": [4.83, 4.68], "RPBE": [4.58, 4.42], "rev-vdW-DF2": [4.93, 4.68]}, "its_change": {"r²SCAN+rVV10": -0.15, "RPBE": -0.17, "rev-vdW-DF2": -0.24}}, "other_structures": {"others_that_r²SCAN+rVV10_relaxed_to_within_0.01_to_0.2_eV_a_cell": 3}, "structure": {"about": "Relaxed in r²SCAN+rVV10, in Cartesian Å, and without its 32 deepest atoms.", "cell": [[11.907, 0.0, 0.0], [-5.954, 8.42, 0.0], [0.0, 0.0, 26.0]], "added": ["I -4.46 8.14 10.60", "I 1.49 8.14 10.60", "I 4.46 4.47 10.60", "I -1.49 4.47 10.60"], "others": ["Ru 5.94 0.02 8.35", "Ru -0.01 0.02 8.35", "Ru 8.94 0.02 8.35", "Ru 2.99 0.02 8.35", "Ru 2.97 4.19 8.35", "Ru 8.92 4.19 8.35", "Ru 5.96 4.19 8.35", "Ru 0.01 4.19 8.35", "Al 7.44 6.28 8.27", "Al 1.49 6.28 8.27", "Al 4.46 6.35 8.27", "Al -1.49 6.35 8.27", "Al 10.42 2.08 8.26", "Al 4.47 2.08 8.26", "Al 7.44 2.13 8.26", "Al 1.49 2.13 8.26", "Al 7.44 0.00 6.22", "Al 1.49 0.00 6.22", "Al -1.49 4.21 6.22", "Al 4.47 4.21 6.22", "Ru 2.98 6.31 6.20", "Ru 0.00 6.31 6.20", "Ru 5.95 6.31 6.20", "Ru -2.98 6.31 6.20", "Ru 8.93 2.10 6.20", "Ru 2.98 2.10 6.20", "Ru 0.00 2.10 6.20", "Ru 5.95 2.10 6.20", "Al 10.42 0.00 6.17", "Al 4.47 0.00 6.17", "Al 7.44 4.21 6.17", "Al 1.49 4.21 6.17"]}, "notes_on_the_results": {"doubts": ["It's magnetic in r²SCAN+rVV10 (6.9 μB over all atoms) but hardly or not at all in RPBE, so that may be r²SCAN's known excess of magnetism.", "Of the starting surface: It's magnetic in r²SCAN+rVV10 (6.2 μB over all atoms) but hardly or not at all in RPBE, so that may be r²SCAN's known excess of magnetism."]}, "run_times": ["r²SCAN+rVV10 relaxation of the starting surface in our DFT code, with other functionals' single points (64 atoms): 1,956 s on 16 vCPUs (AMD EPYC).", "r²SCAN+rVV10 relaxations of a gas in our DFT code, with other functionals' single points, 6 runs (1 to 4 atoms): 29 to 745 s each on 8 vCPUs (AMD EPYC).", "relaxations with the treatment undone, on the learned potential PET-MAD-S (1.6): 17 s on 32 vCPUs (AMD EPYC 9755).", "r²SCAN+rVV10 relaxations of the surfaces that products leave behind, in our DFT code, with other functionals' single points, 2 runs (63 to 64 atoms): 566 to 2,505 s each on 32 vCPUs (AMD EPYC, Intel Xeon).", "basin hopping on the learned potentials PET-MAD-XS and PET-MAD-S (1.6), 2 runs (68 atoms): 532 to 771 s each on 16 vCPUs (Intel Xeon).", "r²SCAN+rVV10 relaxations of a coverage's candidates in our DFT code, with other functionals' single points (68 atoms): 6,669 s on 32 vCPUs (AMD EPYC 9755).", "relaxations with a learned potential, and not DFT (68 atoms): 1 s on one shared H100."]}